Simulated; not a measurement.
{"material": "monolayer h-BN on Cu(110)", "family": "monolayer boron nitride on conductors", "design": {"channel": "h-BN", "contact": "Cu", "face": "(110)"}, "system": "monolayer h-BN on Cu(110)", "channel": "h-BN", "contact": "Cu", "contact_structure": "fcc", "contact_face": "(110)", "method": "One unstrained sheet on a slab of the contact, relaxed in r²SCAN+rVV10 by our DFT code, with 0.1 eV of Gaussian smearing, from a structure that the learned potential PET-MAD had chosen and relaxed. The free sheet's HSE06 band edges, with spin–orbit shifts from r²SCAN in VASP, are placed by the electrostatic potential at the sheet's innermost atoms. The values are the cells' weighted mean.", "check_against_measurements": {"summary": "Against published spectra on nine clean conductors (graphite, and faces of Cu, Ni, Pt, Ir, Rh and Ru, such as those of Fernandez et al.), the hole barriers were all too low, by 0.49 eV on average. The change from one contact to another was 0.40 eV off (root mean square), against 0.93 for predicting no change, or 0.39 against 0.52 without Ni. Rh counts at the upper of its two bands, and Ru at an upper band that was read by eye from a figure of Brugger et al. (2008). With the value that they state, the change is 1.14 eV off, against 1.44. A tenth measured contact gave no result. The other properties, the metallic compounds and the layered conductors but graphite weren't compared. These figures are from single relaxations, with no second start close to the contact.", "properties": {"hole barrier": {"bar": "missed, with an error in a change of 1.14 eV if Ru counts at its source's own value, against a bar of 0.40 and 1.44 for predicting no change, though the least resolved change rests on the 0.40 eV that its upper band gives", "least_change_taken_as_resolved": "0.4 eV"}}}, "known_limit": "A grown sheet's large moiré, with its tightly and loosely bound regions, isn't represented. Free h-BN's calculated conduction edge lies at Γ and near the vacuum level, so it is probably a diffuse state outside the sheet, which a contact would move. It was shifted rigidly all the same. The barrier to the sheet's own band at K is about 0.5 eV higher.", "limits": "This is an ideal, clean and static contact to an undoped sheet, unlike a metal that is evaporated straight onto one. The free sheet's edges are moved rigidly, which leaves out the contact's screening of the gap and the mixing of their states. Barriers read from transistors can be far lower. Only pure Fe, Co and Ni have spin, and no charge density wave is looked for, though a contact's free top layer can relax into one. The sheet can shift one thin slab's work function by up to about 0.3 eV.", "definitions": "The electron barrier is the sheet's conduction edge less the Fermi level, and the hole barrier the Fermi level less its valence edge. The spacing is between the two facing planes of atoms. The work of separation parts the two without letting either relax.", "free_sheet": {"structure": "honeycomb", "lattice_A": [2.499, 2.499], "ionisation_energy_eV": 6.576, "electron_affinity_eV": 0.955}, "values": {"electron_barrier_eV": 2.359, "hole_barrier_eV": 3.262, "work_function_of_slab_underside_eV": 4.495, "vacuum_level_change_on_adding_sheet_eV": -1.016, "rigid_work_of_separation_J_per_m2": 0.441, "spacing_between_outer_planes_A": 2.919}, "cells": [{"contact_thickness": "7 planes", "contact_strains": [0.0131, -0.0074], "area_A2": 54.1, "weight": 0.5, "values": {"electron_barrier_eV": 2.326, "hole_barrier_eV": 3.295, "work_function_of_slab_underside_eV": 4.47, "vacuum_level_change_on_adding_sheet_eV": -1.027, "rigid_work_of_separation_J_per_m2": 0.444, "spacing_between_outer_planes_A": 2.911}, "largest_force_eV_per_A": 0.025, "structure_from_learned_potential": {"cell_A": [[0.0, 4.329, 0.0], [-12.497, 0.0, 0.0], [0.0, 0.0, 24.344]], "symbols": ["B", "N", "B", "N", "B", "N", "B", "N", "B", "N", "B", "N", "B", "N", "B", "N", "B", "N", "B", "N", "Cu", "Cu", "Cu", "Cu", "Cu", "Cu", "Cu", "Cu", "Cu", "Cu", "Cu", "Cu", "Cu", "Cu", "Cu", "Cu", "Cu", "Cu", "Cu", "Cu", "Cu", "Cu", "Cu", "Cu", "Cu", "Cu", "Cu", "Cu", "Cu", "Cu", "Cu", "Cu", "Cu", "Cu", "Cu", "Cu", "Cu", "Cu", "Cu", "Cu", "Cu", "Cu"], "positions_A": [[-12.127, 2.599, 16.753], [-12.127, 4.05, 16.707], [-13.381, 4.776, 16.903], [-13.365, 6.217, 16.945], [-9.601, 2.614, 16.904], [-9.613, 4.055, 16.951], [-10.853, 4.765, 16.756], [-10.855, 6.216, 16.72], [-7.115, 2.613, 17.236], [-7.121, 4.059, 17.238], [-8.365, 4.777, 17.094], [-8.365, 6.221, 17.096], [-4.617, 2.616, 17.318], [-4.612, 4.058, 17.34], [-5.865, 4.782, 17.315], [-5.869, 6.225, 17.344], [-2.117, 2.611, 17.093], [-2.116, 4.055, 17.106], [-3.366, 4.775, 17.235], [-3.364, 6.22, 17.234], [-2.107, 2.869, 14.376], [0.013, -0.045, 14.443], [-4.169, 1.436, 14.385], [-8.328, 2.884, 14.37], [-6.256, -0.002, 14.397], [-10.439, 1.496, 14.432], [-2.074, 0.706, 13.25], [-12.507, 2.145, 13.222], [-4.176, 3.607, 13.25], [-8.342, 0.724, 13.25], [-6.248, 2.159, 13.249], [-10.413, 3.636, 13.225], [-2.083, 2.886, 11.952], [-12.497, 4.329, 11.952], [-4.166, 1.443, 11.952], [-8.331, 2.886, 11.952], [-6.249, 0.0, 11.952], [-10.414, 1.443, 11.952], [-2.083, 0.722, 10.689], [-12.497, 2.165, 10.689], [-4.166, 3.608, 10.689], [-8.331, 0.722, 10.689], [-6.249, 2.165, 10.689], [-10.414, 3.608, 10.689], [-2.083, 2.886, 9.449], [-12.497, 4.329, 9.449], [-4.166, 1.443, 9.449], [-8.331, 2.886, 9.449], [-6.249, 0.0, 9.449], [-10.414, 1.443, 9.449], [-2.083, 0.722, 8.136], [-12.497, 2.165, 8.136], [-4.166, 3.608, 8.136], [-8.331, 0.722, 8.136], [-6.249, 2.165, 8.136], [-10.414, 3.608, 8.136], [-2.083, 2.886, 7.0], [-12.497, 0.0, 7.0], [-4.166, 1.443, 7.0], [-8.331, 2.886, 7.0], [-6.249, 0.0, 7.0], [-10.414, 1.443, 7.0]]}, "structure_after_dft": {"cell_A": [[0.0, 4.329, 0.0], [-12.497, 0.0, 0.0], [0.0, 0.0, 24.344]], "symbols": ["B", "N", "B", "N", "B", "N", "B", "N", "B", "N", "B", "N", "B", "N", "B", "N", "B", "N", "B", "N", "Cu", "Cu", "Cu", "Cu", "Cu", "Cu", "Cu", "Cu", "Cu", "Cu", "Cu", "Cu", "Cu", "Cu", "Cu", "Cu", "Cu", "Cu", "Cu", "Cu", "Cu", "Cu", "Cu", "Cu", "Cu", "Cu", "Cu", "Cu", "Cu", "Cu", "Cu", "Cu", "Cu", "Cu", "Cu", "Cu", "Cu", "Cu", "Cu", "Cu", "Cu", "Cu"], "positions_A": [[-12.142, 2.601, 17.072], [-12.141, 4.046, 17.049], [-13.394, 4.77, 17.137], [-13.388, 6.211, 17.162], [-9.634, 2.608, 17.131], [-9.637, 4.05, 17.159], [-10.884, 4.766, 17.068], [-10.886, 6.212, 17.06], [-7.135, 2.605, 17.288], [-7.138, 4.051, 17.292], [-8.387, 4.771, 17.218], [-8.387, 6.215, 17.223], [-4.642, 2.606, 17.341], [-4.639, 4.048, 17.363], [-5.887, 4.772, 17.335], [-5.89, 6.214, 17.362], [-2.142, 2.603, 17.224], [-2.141, 4.046, 17.24], [-3.392, 4.766, 17.298], [-3.391, 6.21, 17.299], [-2.084, 2.89, 14.297], [0.01, -0.01, 14.314], [-4.163, 1.446, 14.306], [-8.33, 2.877, 14.298], [-6.25, -0.002, 14.308], [-10.423, 1.459, 14.308], [-2.079, 0.722, 13.166], [-12.5, 2.161, 13.158], [-4.168, 3.611, 13.167], [-8.334, 0.718, 13.165], [-6.246, 2.162, 13.167], [-10.412, 3.616, 13.159], [-2.083, 2.886, 11.87], [-12.497, 4.329, 11.87], [-4.166, 1.443, 11.87], [-8.331, 2.886, 11.87], [-6.249, 0.0, 11.87], [-10.414, 1.443, 11.87], [-2.083, 0.722, 10.622], [-12.497, 2.165, 10.622], [-4.166, 3.608, 10.622], [-8.331, 0.722, 10.622], [-6.249, 2.165, 10.622], [-10.414, 3.608, 10.622], [-2.083, 2.886, 9.382], [-12.497, 4.329, 9.382], [-4.166, 1.443, 9.382], [-8.331, 2.886, 9.382], [-6.249, 0.0, 9.382], [-10.414, 1.443, 9.382], [-2.083, 0.722, 8.08], [-12.497, 2.165, 8.08], [-4.166, 3.608, 8.08], [-8.331, 0.722, 8.08], [-6.249, 2.165, 8.08], [-10.414, 3.608, 8.08], [-2.083, 2.886, 6.944], [-12.497, 0.0, 6.944], [-4.166, 1.443, 6.944], [-8.331, 2.886, 6.944], [-6.249, 0.0, 6.944], [-10.414, 1.443, 6.944]]}}, {"contact_thickness": "8 planes", "contact_strains": [0.0131, -0.0074], "area_A2": 54.1, "weight": 0.5, "values": {"electron_barrier_eV": 2.392, "hole_barrier_eV": 3.228, "work_function_of_slab_underside_eV": 4.52, "vacuum_level_change_on_adding_sheet_eV": -1.005, "rigid_work_of_separation_J_per_m2": 0.437, "spacing_between_outer_planes_A": 2.927}, "largest_force_eV_per_A": 0.033, "structure_from_learned_potential": {"cell_A": [[0.0, 4.329, 0.0], [-12.497, 0.0, 0.0], [0.0, 0.0, 25.615]], "symbols": ["B", "N", "B", "N", "B", "N", "B", "N", "B", "N", "B", "N", "B", "N", "B", "N", "B", "N", "B", "N", "Cu", "Cu", "Cu", "Cu", "Cu", "Cu", "Cu", "Cu", "Cu", "Cu", "Cu", "Cu", "Cu", "Cu", "Cu", "Cu", "Cu", "Cu", "Cu", "Cu", "Cu", "Cu", "Cu", "Cu", "Cu", "Cu", "Cu", "Cu", "Cu", "Cu", "Cu", "Cu", "Cu", "Cu", "Cu", "Cu", "Cu", "Cu", "Cu", "Cu", "Cu", "Cu", "Cu", "Cu", "Cu", "Cu", "Cu", "Cu"], "positions_A": [[-10.454, 3.344, 18.367], [-10.454, 4.788, 18.368], [-11.69, 5.51, 18.178], [-11.702, 6.951, 18.224], [-7.954, 3.347, 18.588], [-7.958, 4.791, 18.615], [-9.204, 5.508, 18.508], [-9.21, 6.954, 18.513], [-5.455, 3.341, 18.508], [-5.453, 4.785, 18.507], [-6.706, 5.511, 18.59], [-6.701, 6.952, 18.612], [-2.973, 3.342, 18.175], [-2.957, 4.784, 18.215], [-4.206, 5.506, 18.364], [-4.204, 6.95, 18.379], [-0.445, 3.332, 18.032], [-0.448, 4.783, 17.998], [-1.719, 5.495, 18.027], [-1.719, 6.946, 17.98], [-2.071, 2.846, 15.712], [-0.023, 0.052, 15.699], [-4.188, 1.424, 15.645], [-8.337, 2.885, 15.665], [-6.252, -0.006, 15.654], [-10.411, 1.441, 15.638], [-2.092, 0.704, 14.489], [-12.497, 2.192, 14.491], [-4.157, 3.592, 14.516], [-8.331, 0.716, 14.514], [-6.258, 2.164, 14.517], [-10.424, 3.61, 14.516], [-2.083, 2.886, 13.218], [-12.497, 4.329, 13.218], [-4.166, 1.443, 13.218], [-8.331, 2.886, 13.218], [-6.249, 0.0, 13.218], [-10.414, 1.443, 13.218], [-2.083, 0.722, 11.957], [-12.497, 2.165, 11.957], [-4.166, 3.608, 11.957], [-8.331, 0.722, 11.957], [-6.249, 2.165, 11.957], [-10.414, 3.608, 11.957], [-2.083, 2.886, 10.699], [-12.497, 4.329, 10.699], [-4.166, 1.443, 10.699], [-8.331, 2.886, 10.699], [-6.249, 0.0, 10.699], [-10.414, 1.443, 10.699], [-2.083, 0.722, 9.449], [-12.497, 2.165, 9.449], [-4.166, 3.608, 9.449], [-8.331, 0.722, 9.449], [-6.249, 2.165, 9.449], [-10.414, 3.608, 9.449], [-2.083, 2.886, 8.143], [-12.497, 0.0, 8.143], [-4.166, 1.443, 8.143], [-8.331, 2.886, 8.143], [-6.249, 0.0, 8.143], [-10.414, 1.443, 8.143], [-2.083, 0.722, 7.0], [-12.497, 2.165, 7.0], [-4.166, 3.608, 7.0], [-8.331, 0.722, 7.0], [-6.249, 2.165, 7.0], [-10.414, 3.608, 7.0]]}, "structure_after_dft": {"cell_A": [[0.0, 4.329, 0.0], [-12.497, 0.0, 0.0], [0.0, 0.0, 25.615]], "symbols": ["B", "N", "B", "N", "B", "N", "B", "N", "B", "N", "B", "N", "B", "N", "B", "N", "B", "N", "B", "N", "Cu", "Cu", "Cu", "Cu", "Cu", "Cu", "Cu", "Cu", "Cu", "Cu", "Cu", "Cu", "Cu", "Cu", "Cu", "Cu", "Cu", "Cu", "Cu", "Cu", "Cu", "Cu", "Cu", "Cu", "Cu", "Cu", "Cu", "Cu", "Cu", "Cu", "Cu", "Cu", "Cu", "Cu", "Cu", "Cu", "Cu", "Cu", "Cu", "Cu", "Cu", "Cu", "Cu", "Cu", "Cu", "Cu", "Cu", "Cu"], "positions_A": [[-10.478, 3.332, 18.508], [-10.478, 4.775, 18.512], [-11.725, 5.497, 18.419], [-11.728, 6.939, 18.446], [-7.978, 3.333, 18.627], [-7.981, 4.775, 18.654], [-9.226, 5.495, 18.58], [-9.23, 6.94, 18.584], [-5.482, 3.327, 18.588], [-5.482, 4.771, 18.59], [-6.732, 5.496, 18.632], [-6.73, 6.937, 18.654], [-2.988, 3.33, 18.423], [-2.982, 4.772, 18.447], [-4.233, 5.493, 18.512], [-4.232, 6.936, 18.529], [-0.478, 3.327, 18.355], [-0.48, 4.773, 18.347], [-1.736, 5.49, 18.358], [-1.735, 6.936, 18.334], [-2.075, 2.877, 15.586], [-0.006, 0.015, 15.579], [-4.167, 1.446, 15.57], [-8.332, 2.885, 15.582], [-6.247, 0.004, 15.579], [-10.412, 1.435, 15.571], [-2.085, 0.718, 14.436], [-12.494, 2.172, 14.437], [-4.163, 3.608, 14.444], [-8.329, 0.72, 14.446], [-6.25, 2.168, 14.445], [-10.415, 3.604, 14.443], [-2.083, 2.886, 13.133], [-12.497, 4.329, 13.133], [-4.166, 1.443, 13.133], [-8.331, 2.886, 13.133], [-6.249, 0.0, 13.133], [-10.414, 1.443, 13.133], [-2.083, 0.722, 11.892], [-12.497, 2.165, 11.892], [-4.166, 3.608, 11.892], [-8.331, 0.722, 11.892], [-6.249, 2.165, 11.892], [-10.414, 3.608, 11.892], [-2.083, 2.886, 10.631], [-12.497, 4.329, 10.631], [-4.166, 1.443, 10.631], [-8.331, 2.886, 10.631], [-6.249, 0.0, 10.631], [-10.414, 1.443, 10.631], [-2.083, 0.722, 9.391], [-12.497, 2.165, 9.391], [-4.166, 3.608, 9.391], [-8.331, 0.722, 9.391], [-6.249, 2.165, 9.391], [-10.414, 3.608, 9.391], [-2.083, 2.886, 8.078], [-12.497, 0.0, 8.078], [-4.166, 1.443, 8.078], [-8.331, 2.886, 8.078], [-6.249, 0.0, 8.078], [-10.414, 1.443, 8.078], [-2.083, 0.722, 6.946], [-12.497, 2.165, 6.946], [-4.166, 3.608, 6.946], [-8.331, 0.722, 6.946], [-6.249, 2.165, 6.946], [-10.414, 3.608, 6.946]]}}], "run_times": ["starting structure from the learned potential PET-MAD, 2 runs (62 to 68 atoms): 84 to 86 s each on 16 vCPUs (AMD EPYC).", "r²SCAN+rVV10 relaxation in our DFT code, 2 runs (62 to 68 atoms): 405 to 562 s each on 16 vCPUs (AMD EPYC, Intel Xeon).", "r²SCAN+rVV10 single point in our DFT code (62 atoms): 107 s on 16 vCPUs (AMD EPYC).", "r²SCAN+rVV10 single points on the whole and its two parts in our DFT code, 2 runs (62 to 68 atoms): 119 to 122 s each on 16 vCPUs (AMD EPYC, Intel Xeon).", "r²SCAN+rVV10 single point in our DFT code (68 atoms): 184 s on 60 vCPUs (AMD EPYC)."]}